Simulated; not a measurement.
{"formula": "Rb2NaRhF6", "space_group": "Fm-3m", "property": "relaxed structure and formation energy", "method": {"name": "r²SCAN", "program": "dft", "known_error": "On oxides and halides in our tests, it missed measured formation enthalpies by 0.07 eV per atom and volumes by 1% on average. Its competing phases and elements may have used one too. Put on one zero, their energies agreed within 0.13 meV per atom in nine of ten, but about one magnetic run in fifty ended in another state."}, "notes": ["A learned potential took the relaxation's first steps, and DFT finished it. No distortion of lower symmetry was looked for, except any that an order of spins or orbitals brings, so the crystal may be unstable against one.", "The hull is built from a list of measured and predicted phases of these elements, in the same method. Most of those were relaxed by a learned potential and then loosely by DFT, which in a few left the potential's cell as it was.", "In our tests the cohesive energies of 22 transition metals missed by 0.4 eV per atom on average, and a compound carries its elements' errors in proportion.", "The formation energy is relative to bcc Rb, bcc Na, fcc Rh and F₂ molecules.", "Our list of phases has no other structure of this formula, so none was compared.", "In our tests on compounds of Rh, Ir, Pd, Pt or Au with oxygen or a halogen, the gap in r²SCAN was typically 30 to 50% narrower than HSE06's, which may itself be too wide."], "values": {"formation_energy_eV_per_atom": -2.658, "energy_above_hull_meV_per_atom": 0, "cohesive_energy_eV_per_atom": 3.99, "band_gap_eV": 2.6, "gap_is_direct": true, "least_direct_gap_eV": 2.6, "density_g_per_cm3": 4.5, "volume_Å3_per_atom": 15.18, "magnetic_order": "none", "dimensions_of_bonding": 3, "is_polar": false, "nearest_neighbours_Å": {"Rh–F": 1.99, "Na–F": 2.25, "Rb–F": 3.0}, "neighbours": {"Rb": "12 F at 3.00 Å [RbF₁₂ cuboctahedron]", "Na": "6 F at 2.25 Å [NaF₆ octahedron]", "Rh": "6 F at 1.99 Å [RhF₆ octahedron]", "F": "1 Rh at 1.99 Å, 1 Na at 2.25 Å and 4 Rb at 3.00 Å"}, "shortest_distances_of_other_pairs_Å": {"Rb–Na": 3.67, "Rb–Rh": 3.67}, "lowest_mixture_of_other_formulas": [{"formula": "Rb3RhF6", "space_group": "P2_1/c", "share_of_atoms": 0.667, "formation_energy_eV_per_atom": -2.605, "structure_is_from": "Alexandria"}, {"formula": "Na3RhF6", "space_group": "P2_1/c", "share_of_atoms": 0.333, "formation_energy_eV_per_atom": -2.582, "structure_is_by_analogy": true}], "energy_above_that_mixture_meV_per_atom": -61}, "measured": ["Measured at an unlisted temperature: a = 8.492 Å (Wilhelm and Hoppe, Zeitschrift für anorganische und allgemeine Chemie 414, 91, 1975; COD 1539956). The relaxed volume is 0.9% smaller. In the measured cell, the relaxed fractional coordinates put every atom within 0.01 Å of its measured place.", "Measured: density 4.42 g/cm³ (elpasolite, powder).", "Measured: volume 15.31 Å³/atom (diffraction)."], "structure": {"cell": {"a": 8.467}, "sites": [["Rb", "8c", 0.25, 0.25, 0.25], ["Na", "4a", 0, 0, 0], ["Rh", "4b", 0.5, 0.5, 0.5], ["F", "24e", 0.2653, 0, 0]], "relaxed_in": "r²SCAN", "before_relaxation": {"source": "a measured one from the Crystallography Open Database", "space_group": "Fm-3m", "cell": {"a": 8.492}, "sites": [["Rb", "8c", 0.25, 0.25, 0.25], ["Na", "4a", 0, 0, 0], ["Rh", "4b", 0.5, 0.5, 0.5], ["F", "24e", 0.266, 0, 0]]}}, "notes_on_the_results": {"notes": ["Through its 6 F, Na shares corners with 6 Rh. Through its 6 F, Rh shares corners with 6 Na. That count leaves out Rb.", "The relaxed crystal is itself among the listed phases, one from the Materials Project, and the Materials Project or the COD lists a sample in its space group.", "No moments survive from a start with parallel spins.", "The band gap is direct, at X."]}, "run_times": {"relaxation_and_ground_state": ["r²SCAN single point, 2 runs (10 atoms): 6 s (4×4×4 k-mesh, spin-polarised) and 9 s (7×7×7 k-mesh) on 4 vCPUs (AMD EPYC).", "r²SCAN relaxation (10 atoms, 4×4×4 k-mesh, 2 steps): 6 s on 4 vCPUs (AMD EPYC).", "r²SCAN single point with band energies, 3 runs (10 atoms, 4×4×4 k-mesh): from 5 s (bands at 11 k-points) to 9 s (bands at 33 k-points) on 4 vCPUs (AMD EPYC), summing to 20 s.", "Together these used 2.7 vCPU-minutes."]}}